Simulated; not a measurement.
{"formula": "SrCoAgGe", "space_group": "P4/nmm", "property": "altermagnetism and spin splitting", "method": {"name": "r²SCAN", "program": "dft", "known_error": "Its classing of a given order agreed with a second analysis for all 137 antiferromagnets in our tests, so it is as sure as the calculated order and structure."}, "notes": ["In the calculated order, spins are opposed in half of the Co–Co pairs at 2.82 Å and in all at 3.99 Å. The real crystal's pattern can be another.", "The remaining notes are on the crystal's structure and ground state.", "r²SCAN puts the magnetic metals Cr, Fe and Co too low in energy beside many of their compounds, so one that has been made can seem unstable, most of all where that element is among its competing phases.", "r²SCAN can give a metal moments that are too large, or that the real one lacks, and can choose the wrong order."], "caution": "The crystal's structure or ground state is in some doubt; see the notes after the results.", "structure": {"origin_choice": 2, "cell": {"a": 3.987, "c": 10.994}, "sites": [["Sr", "2c", 0.25, 0.25, 0.2513], ["Co", "2a", 0.75, 0.25, 0], ["Ag", "2b", 0.75, 0.25, 0.5], ["Ge", "2c", 0.25, 0.25, 0.8881]], "relaxed_in": "r²SCAN", "starting_structure": "a calculated one from the Alexandria database"}, "values": {"is_altermagnet": false, "largest_spin_moment_within_a_sphere_μB": 1.29}, "ground_state": {"method": "r²SCAN", "program": "dft", "energy_above_hull_meV_per_atom": 124, "magnetic_order": "antiferromagnetic"}, "notes_on_the_results": {"notes": ["It isn't an altermagnet, since a translation takes one spin's atoms to the other's, which makes the two spins' bands the same at every k-point. None of the orders that were searched is one.", "The remaining notes are on the crystal's structure and ground state.", "In its magnetic order, a distortion strains the crystal by up to 0.3%, which is averaged out in the structure that is given."]}}